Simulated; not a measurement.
{"formula": "HfCuSi", "space_group": "P4/nmm", "property": "optical response and colour of a metal", "method": {"name": "r²SCAN", "program": "dft", "known_error": "In our tests on 21 metals, its reflectance near 633 nm missed the measured one by 4 percentage points in the median, but by 19 to 28 in copper, TiN and AuAl₂, and in an earlier test by 38 in VN."}, "notes": ["The spectrum is that of independent particles, without local fields or spin–orbit coupling. The free electrons' damping isn't calculated, but taken as 0.1 eV. The transitions between bands are smeared by 0.1 eV, and their lifetimes, which would smooth peaks and dips, are left out.", "A reflectance is a flat surface's at normal incidence, and the colour is that of its mirror reflection in daylight. They and ε are means over polarisations. The film is free-standing and has that mean ε, and the sunlight is AM1.5G. The sphere is far smaller than the wavelength, and a value for a range is a mean over photon energy.", "r²SCAN puts the filled d bands of Cu too high, so any transitions from them begin too low, in a true metal by some tenths of an eV.", "The lowest plasmon is taken as the first energy at which ε₁ rises through zero with an ε₂ under 2, or under 5 if that zero is sharp. The strongest peak of energy loss can lie far higher. Over 8 eV ε₁ often grazes zero, so the plasmon can be many eV wide, and another zero could have counted. Its energy hasn't been tested against measurement."], "structure": {"origin_choice": 2, "cell": {"a": 3.708, "c": 6.596}, "sites": [["Hf", "2c", 0.25, 0.25, 0.3508], ["Cu", "2a", 0.75, 0.25, 0], ["Si", "2c", 0.25, 0.25, 0.7651]], "relaxed_in": "r²SCAN", "starting_structure": "a calculated one from the Alexandria database"}, "values": {"unscreened_plasma_energy_of_free_electrons_eV": 5.1, "polarisation_of_plasmon_and_onset": "none, as they are those of the mean ε", "lowest_plasmon_eV": 18.36, "interband_onset_eV": null, "reflectance_percent": {"450 nm": 44, "550 nm": 45, "633 nm": 45, "650 nm": 44}, "permittivity_at_633_nm": {"ε1": 6.6, "ε2": 15}, "interband_ε2": {"0.5 eV": 16, "0.75 eV": 23, "1 eV": 15, "1.25 eV": 15, "1.5 eV": 14, "2 eV": 15, "3 eV": 15, "5 eV": 11}, "colour_CIELAB": {"L*": 73, "a*": -1, "b*": 0, "C*": 1}, "sunlight_absorbed_by_an_opaque_piece_percent": 49, "daylight_through_a_10_nm_film_percent": 28, "width_of_hyperbolic_range_eV": 0.0, "absorption_of_a_small_sphere_in_water_um2_per_um3": {"400 to 700 nm": 13, "700 to 1350 nm": 8.2}, "mean_interband_ε2_from_800_to_2500_nm": 17}, "ground_state": {"method": "r²SCAN", "program": "dft", "energy_above_hull_meV_per_atom": 0, "magnetic_order": "none"}, "notes_on_the_results": {"notes": ["The mean ε₁ first rises through zero at 1.21 eV, but with an ε₂ of 15 that is too damped to count as a plasmon. The lowest zero that is sharp, or has little loss, is the plasmon at 18.36 eV.", "Up to 8 eV, the mean ε₂ of the transitions between bands has local peaks of 24 at 0.8 eV, 17 at 1.4 eV, 16 at 2.4 eV and 9.8 at 6.4 eV. It is already over 1 at 0.3 eV, the lowest energy that is looked at, so no onset is given. A clear window, in which it stays under 1 just above the plasmon, is looked for only where the plasmon lies under 5 eV.", "The absorption of a small sphere of it in water has no strong, clear peak between 0.5 and 5 eV, but rises to 41 μm² per μm³ by 5 eV. The sphere's plasmon needs ε₁ near −3.5 and a small ε₂.", "From 5.29 eV to 6.03 eV, ε₁ is negative for one polarisation and positive for another, and that is the widest of several such stretches. But to count as hyperbolic it has to be larger in size than ε₂ in both, and no such range is 0.05 eV wide. Within that stretch it comes nearest at 5.88 eV, where ε is −1.4 + 7.2i across c and 1.4 + 9.0i along c."]}, "run_times": {"this_property": ["r²SCAN single point with independent-particle optics (6 atoms, 648 k-points, 324-point k-mesh for the optics, 89 bands, k·p interpolation between the k-points): 41 s on 4 vCPUs (AMD EPYC)."]}}